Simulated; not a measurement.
{"formula": "Ca2TaWO6", "space_group": "P2_1/m", "property": "band gap", "method": {"name": "HSE06, without phonons or spin–orbit coupling", "program": "dft", "known_error": "In our one test on a magnet of a 4d or 5d metal HSE06's gap was about 2 eV wider than the measured one, and in 44 magnetic insulators of 3d metals it missed by 0.7 eV on average."}, "notes": ["Whether the gap is direct is judged in the zone of the magnetic cell, which is twice as large as the crystal's primitive cell and folds its bands.", "Spin–orbit coupling, which is left out, may change this gap.", "An atomic sphere holds only a third to three quarters of a 4d or 5d ion's spin.", "The remaining notes are on the crystal's structure and ground state.", "The gap in r²SCAN+U may be too narrow, but a U on Mo or W can also open a gap in a crystal that is really a metal.", "The magnetic orders were compared without spin–orbit coupling, which is strong on W, and can change which is lowest.", "r²SCAN+U can choose the wrong magnetic order, or give one to a crystal that really has none."], "caution": "Some of these results are doubtful; see the notes after them.", "values": {"band_gap_eV": 1.65, "gap_type": "indirect", "least_direct_gap_eV": 1.79, "band_gap_with_spin_orbit_eV": null, "sizes_of_the_largest_moments_within_atomic_spheres_μB": {"W": 1.27}}, "structure": {"cell": {"a": 5.49, "b": 7.862, "c": 5.686, "beta": 90.19}, "sites": [["Ca", "2e", 0.0101, 0.25, 0.5449], ["Ca", "2e", 0.4902, 0.25, 0.0602], ["Ta", "2a", 0, 0, 0], ["W", "2d", 0.5, 0, 0.5], ["O", "2e", 0.6103, 0.25, 0.4521], ["O", "2e", 0.9079, 0.25, 0.9661], ["O", "4f", 0.1888, 0.0502, 0.2867], ["O", "4f", 0.2916, 0.0475, 0.8093]], "relaxed_in": "r²SCAN+U (U = 3 eV on W)", "starting_structure": "a calculated one from the Materials Project"}, "ground_state": {"method": "r²SCAN+U", "program": "dft", "energy_above_hull_meV_per_atom": 86, "band_gap_eV": 1.75, "band_gap_with_spin_orbit_eV": 1.65, "magnetic_order": "antiferromagnetic"}, "notes_on_the_results": {"notes": ["HSE06 can hold up moments and open a false gap in a compound of a 4d or 5d metal that is really a metal, as many ruthenates and molybdates are.", "HSE06 with spin–orbit coupling isn't set up here for magnets. The change that the coupling makes in r²SCAN+U would leave a gap of 1.55 eV, but what it does to this partly filled shell there needn't hold in HSE06.", "The remaining notes are on the crystal's structure and ground state.", "Another structure of this formula, one from the Materials Project in space group P2_1/c, lies 21 meV per atom below the crystal.", "The lowest calculated mixture of competing phases rests on the fitted energy of W, with which that metal's compounds are usually off by 0.1 eV for each of its atoms, and seldom by over 0.3. Alloys and other metal-rich compounds of W are left out in r²SCAN+U, and one of them might lower the mixture."]}, "run_times": {"this_property": ["HSE06 single point with band energies (40 atoms, 16 k-points, bands at 5 k-points, spin-polarised): 1.9 min on 32 vCPUs (Intel Xeon).", "PBEsol+U single point (40 atoms, 6 k-points, spin-polarised): 14 s on 4 vCPUs (AMD EPYC).", "HSE06 single point (40 atoms, 16 k-points, spin-polarised): 2.4 min on 16 vCPUs (Intel Xeon).", "Together these used 99 vCPU-minutes."]}}